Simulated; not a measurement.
{"formula": "Ba2MnInTe5", "space_group": "Cmc2_1", "property": "relaxed structure and formation energy", "method": {"name": "r²SCAN+rVV10", "program": "dft"}, "notes": ["A learned potential took the relaxation's first steps, and DFT finished it. No distortion of lower symmetry was looked for, except any that an order of spins or orbitals brings, so the crystal may be unstable against one.", "The values with spin–orbit coupling rest on a further run, with no atom moved and the spins started along c. All the others leave it out.", "The hull is built from a list of measured and predicted phases of these elements, in the same method. Most of those were relaxed by a learned potential and then loosely by DFT, which in a few left the potential's cell as it was.", "In our tests the cohesive energies of 22 transition metals missed by 0.4 eV per atom on average, and a compound carries its elements' errors in proportion.", "The states at the Fermi level are averaged over about 0.1 eV.", "A label such as Ba1 counts that element's sites, in the structure's order.", "Our list of phases has no other structure of this formula, so none was compared.", "r²SCAN+rVV10 can give a metal moments that are too large, or that the real one lacks, and can choose the wrong order."], "values": {"formation_energy_eV_per_atom": -1.146, "energy_above_hull_meV_per_atom": 71, "cohesive_energy_eV_per_atom": 3.71, "band_gap_eV": 0.0, "states_at_fermi_level_per_eV_per_atom": 0.26, "unenhanced_sommerfeld_coefficient_mJ_per_K2_per_mol_of_atoms": 0.61, "density_g_per_cm3": 5.7, "volume_Å3_per_atom": 35.04, "magnetic_order": "ferromagnetic", "kind_of_order_is_decided_in_this_method": true, "net_moment_μB_per_formula_unit": 4.0, "formation_energy_with_spin_orbit_eV_per_atom": -1.144, "band_gap_with_spin_orbit_eV": 0.0, "states_at_fermi_level_with_spin_orbit_per_eV_per_atom": 0.27, "dimensions_of_bonding": 3, "is_polar": true, "nearest_neighbours_Å": {"Mn–Te": 2.72, "In–Te": 2.74, "Ba–Te": 3.41}, "neighbours": {"Ba1": "8 Te at 3.41 to 4.03 Å", "Ba2": "8 Te at 3.45 to 3.89 Å", "Mn": "5 Te (1 at 2.72, 2 at 2.85 and 2 at 2.90 Å) [MnTe₅ square pyramid]", "In": "4 Te (1 at 2.74, 2 at 2.77 and 1 at 2.89 Å) [InTe₄ tetrahedron, angles 103 to 115°]", "Te1": "2 In at 2.77 Å (106° apart) and 2 Ba at 3.63 and 3.68 Å", "Te2": "2 Mn at 2.85 Å (102° apart) and 3 Ba (1 at 3.49 and 2 at 3.58 Å)", "Te3": "1 In at 2.89 Å, 2 Mn at 2.90 Å and 3 Ba (1 at 3.89 and 2 at 4.03 Å)", "Te4": "1 Mn at 2.72 Å and 4 Ba (2 at 3.41 and 2 at 3.45 Å)", "Te5": "1 In at 2.74 Å and 4 Ba (2 at 3.46 and 2 at 3.50 Å)"}, "lowest_mixture_of_other_formulas": [{"formula": "Ba2MnTe3", "space_group": "Pnma", "share_of_atoms": 0.467, "formation_energy_eV_per_atom": -1.617, "structure_is_from": "the Materials Project"}, {"formula": "BaIn2Te4", "space_group": "Cccm", "share_of_atoms": 0.389, "formation_energy_eV_per_atom": -0.959, "structure_is_from": "the Materials Project"}, {"formula": "MnTe2", "space_group": "P-3m1", "share_of_atoms": 0.1, "formation_energy_eV_per_atom": -0.41, "structure_is_by_analogy": true}, {"formula": "BaTe3", "space_group": "P-42_1m", "share_of_atoms": 0.044, "formation_energy_eV_per_atom": -1.085, "structure_is_from": "the Materials Project"}], "energy_above_that_mixture_meV_per_atom": 71}, "structure": {"cell": {"a": 4.431, "b": 20.87, "c": 13.639}, "sites": [["Ba", "4a", 0, 0.1169, 0], ["Ba", "4a", 0, 0.1241, 0.3787], ["Mn", "4a", 0, 0.2294, 0.6587], ["In", "4a", 0, 0.4341, 0.2315], ["Te", "4a", 0, 0.043, 0.6144], ["Te", "4a", 0, 0.2833, 0.0286], ["Te", "4a", 0, 0.3006, 0.2881], ["Te", "4a", 0, 0.3584, 0.6867], ["Te", "4a", 0, 0.4957, 0.4085]], "relaxed_in": "r²SCAN+rVV10", "before_relaxation": {"source": "a calculated one from the Alexandria database", "space_group": "Cmc2_1", "cell": {"a": 4.436, "b": 21.366, "c": 13.903}, "sites": [["Ba", "4a", 0, 0.115, 0], ["Ba", "4a", 0, 0.1219, 0.3731], ["Mn", "4a", 0, 0.2302, 0.6443], ["In", "4a", 0, 0.4325, 0.2202], ["Te", "4a", 0, 0.0417, 0.6026], ["Te", "4a", 0, 0.2798, 0.0166], ["Te", "4a", 0, 0.2999, 0.2662], ["Te", "4a", 0, 0.3551, 0.683], ["Te", "4a", 0, 0.4928, 0.3975]]}}, "notes_on_the_results": {"notes": ["Through its 8 Te, Ba1 shares faces with 3 Ba, edges with 3 Ba, 3 Mn and 2 In, and corners with 4 Ba, 2 Mn and 2 In. Through its 8 Te, Ba2 shares faces with 3 Ba, edges with 3 Ba and 3 Mn, and corners with 4 Ba, 2 Mn and 5 In. Through its 5 Te, Mn shares edges with 6 Ba and 2 Mn, and corners with 4 Ba and 2 In. Through its 4 Te, In shares edges with 2 Ba, and corners with 7 Ba, 2 Mn and 2 In (In–Te–In 106°).", "The formation energy is relative to bcc Ba, antiferromagnetic δ-Mn (lower in r²SCAN+rVV10 than its usual form), fcc In and trigonal Te.", "The MnTe₂ in the mixture lies 5 meV per atom below a measured form, which is in space group Pa-3 (COD 1011352).", "It has no gap, as the valence and conduction bands overlap, by at least 0.37 eV.", "With spin–orbit coupling it has no gap, as the valence and conduction bands, of both spins together, overlap by at least 0.41 eV. Without it there is none, as they overlap by at least 0.37 eV. The two overlaps come from different k-points, so a change in them needn't all be the coupling's."], "on_the_method": {"known_error": "On compounds with a large volume per atom in our tests, it missed measured formation enthalpies by 0.06 eV per atom and volumes by 1.7% on average. Its competing phases and elements may have used any of our builds. Put on one zero, their energies agreed within 0.13 meV per atom in nine of ten, but about one magnetic run in fifty ended in another state."}}, "run_times": {"relaxation_and_ground_state": ["The learned potential PET-OMat, first guess at the structure, which DFT may not use (18 atoms): 10 s on 4 vCPUs (AMD EPYC).", "r²SCAN+rVV10 single point (18 atoms, 20 k-points, spin-polarised): 51 s on 4 vCPUs (AMD EPYC).", "r²SCAN+rVV10 single point, 7 runs (spin-polarised, light settings): from 29 s (18 atoms, 80 k-points) to 76 s (36 atoms, 40 k-points) on 16 vCPUs (AMD EPYC), summing to 6.5 min.", "r²SCAN+rVV10 relaxation, 3 runs (spin-polarised): from 83 s (18 atoms, 144 k-points, 4 steps) to 2.5 min (36 atoms, 72 k-points, 2 steps) on 16 vCPUs (AMD EPYC), summing to 5.6 min.", "r²SCAN+rVV10 single point with band energies, 4 runs (18 atoms, 144 k-points, spin-polarised): from 50 s (bands at 4 k-points) to 2.4 min (bands at 98 k-points) on 16 vCPUs (AMD EPYC), summing to 5.7 min.", "r²SCAN+rVV10 single point with density of states (18 atoms, 60 k-points, 480-point k-mesh for the density of states, spin-polarised): 94 s on 16 vCPUs (AMD EPYC).", "r²SCAN+rVV10+SOC single point with density of states (18 atoms, 60 k-points, 480-point k-mesh for the density of states): 4.5 min on 16 vCPUs (AMD EPYC).", "r²SCAN+rVV10+SOC single point with band energies (18 atoms, 60 k-points, bands at 16 k-points): 1.7 min on 16 vCPUs (AMD EPYC).", "Together these used 6.9 vCPU-hours."]}}